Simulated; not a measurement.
{"fragment": "Ru(C6H6)(tmm)", "formula": "RuC10H12", "covered_by": "tmm*, 5 in the cell, or 3.1 a nm²", "abbreviations": {"tmm": "trimethylenemethane, C4H6", "C6H6": "benzene, C6H6"}, "face": "Ru(0001)", "about": "Part of a network of reactions for the thermal atomic layer deposition of Ru on itself. The slab was cut from the crystal at rev-vdW-DF2's lattice (a = 2.711, c = 4.276 Å), and is 6.4 Å thick, with its lowest 50% of atoms held. In rev-vdW-DF2's tests of this slab with Cl, CO and an adatom, a finer k-mesh than the energies' moved an energy of adsorption by up to 0.01 eV (0.5%), a wider cell (where the site was the same) by 0.01 eV (0.6%), and more held layers by 0.07 eV (3.3%), where the percentages are of those energies' mean size.", "method": "Plane-wave PAW DFT in our DFT code. rev-vdW-DF2 made the structures and vibrations, from starts that learned potentials proposed, and r²SCAN+rVV10, optB88-vdW and RPBE are single points on those structures. optB88-vdW is close kin to rev-vdW-DF2, so their agreement shows little. RPBE has no dispersion, so it binds large fragments too weakly, to the slab and to each other. A star marks what is adsorbed. Energies are electronic, with no zero-point energy unless they say so. PET-MAD ran with D3 dispersion. The slab is Ru100, with its lowest 50 atoms held, in a cell of 1.59 nm² by 27.5 Å, with a dipole correction. Its k-mesh is 2×2 shifted for structures and 3×3 shifted for energies, which are extrapolated from a Gaussian smearing of 0.2 eV. Each energy had a search for lower electronic states. rev-vdW-DF2's also tested for a magnet, and the other methods have spin only where it found one. In a bond or a structure the slab's atoms are marked (s) and the layer's (l), and z is from the slab's highest atom under the layer alone. Atoms count as bonded within 1.22 times the sum of their covalent radii plus 0.1 Å, and hollows of different stacking aren't told apart. Wavenumbers are with the slab held still, so by the reduced mass the stretch of a bond to one of its atoms is too low, by up to about half where that atom is much the lighter. The layer is held still too, so the stretch of a heavy atom's bond to one of its light atoms can be several times too low. The layer's copies are spectators, and whatever the equation names is added to them. Every structure has that same count, which stay whole on the slab but are arranged anew, and its energy is taken against the layer alone, as its own search arranged it, which needn't be the lowest way. What is added can squeeze the spectators into the rest of a small cell, which can cost more than on a wide face at this coverage. Only a metal atom that is added, bare or in a complex, may bond to spectators, and not if one of its ligands is their like. Any other bond to one counts as another species, and so as another step. Whether such a layer would form, or last at a process's temperature, isn't tested here.", "the_layer_alone_in_rev-vdW-DF2": {"copies_by_their_bonds": {"C to 1 Ru (×4)": 3, "C to 1 Ru (×3)": 2}}, "known_errors": ["Against 9 binding energies of H, O and small molecules on Ru, Rh and Ir, derived from measurements, the mean absolute error was 0.33 eV (29% of the mean size) in rev-vdW-DF2, 0.49 (43%) in r²SCAN+rVV10, 0.33 (29%) in optB88-vdW and 0.29 (25%) in RPBE. In rev-vdW-DF2, all of them were too strong. RPBE's error is mostly that of NH₃ and two alkanes, which it binds too weakly or not at all. In rev-vdW-DF2, 7 differences between them of over 0.2 eV (0.61 on average) were 25% off, and 100% had the right sign. So rev-vdW-DF2 missed our pass mark (0.2 eV and 25%, with differences under 50% off and 85% right in sign). Trends between faces are barely tested. No measured case had a halogen, a precursor or a large ligand, or was on Mo or a compound.", "In all 26 whole reactions that were checked against tabulated enthalpies (of metal halides, carbonyls and RuO₄), all four methods put the way from the gaseous precursor to the film too far uphill, by a mean 1.6 to 1.9 eV a molecule (47% to 57% of the mean size). Their spread doesn't show this error, and how it's shared among the steps is unknown.", "That check is of clean faces. Among spectators only two values were checked, water's binding among O on Ru and CO's barrier to burning among O on Rh (with 0.44 of a layer, against the measured 0.5), and the mean absolute error was 0.18 eV (20% of the mean size) in rev-vdW-DF2, 0.33 (37%) in r²SCAN+rVV10, 0.18 (21%) in optB88-vdW and 0.27 (30%) in RPBE. These are too few for a pass.", "A lower arrangement may exist. A fragment that is no step's reactant has seldom had such a start.", "Of 161 random states and tops on covered faces, a search twice as long from another seed found one lower by over 0.1 eV for 29 (18%), by 1.12 eV at most, and only a higher one for 25. It found one for 1 of the 2 that had none.", "In 14 random cases with no spin in the narrower cells, VASP's r²SCAN+rVV10 gave the saddles' heights over their two ends within 0.008 eV of this program's on average (1.0% of their mean size), and 0.04 eV at worst."], "search": "The learned potential PET-MAD relaxed 56 starts, and then 48 changes to the lowest. The starts brought the free molecule down onto the layer or into a hole in it, or took its poses from the clean face, so a lower form may lie behind a barrier. Another learned potential relaxed the lowest again. DFT relaxed 3 of the proposed structures.", "reaction": "Ru(C6H6)(tmm)(g) → Ru(C6H6)(tmm)*", "its_energy_eV": {"covered": {"rev-vdW-DF2": -0.54, "r²SCAN+rVV10": -0.64, "optB88-vdW": -0.72, "RPBE": 0.33, "range": "1.05 eV, 188% of their mean size (0.18 eV without RPBE)", "signs": "differ, but only by RPBE's"}, "clean": {"rev-vdW-DF2": -1.74, "r²SCAN+rVV10": -2.09, "optB88-vdW": -1.64, "RPBE": 0.19}}, "rise_from_the_clean_face_eV": {"rev-vdW-DF2": 1.2, "r²SCAN+rVV10": 1.45, "optB88-vdW": 0.92, "RPBE": 0.15, "range": "1.30 eV, 140% of their mean size (0.53 eV without RPBE)", "signs": "agree"}, "in_rev-vdW-DF2": {"bonded": "it lies clear of the slab", "bonded_on_the_clean_face": "C to 1 Ru (×3)", "bonds_to_the_slab_Å": "none, and the nearest contact is 3.48 Å", "own_bonds_Å": {"Ru1–C2": 2.19, "Ru1–C5": 2.04, "C2–C5": 1.44, "Ru1–C6": 2.19, "C5–C6": 1.44, "Ru1–C9": 2.2, "C5–C9": 1.44, "Ru1–C12": 2.25, "Ru1–C14": 2.21, "C12–C14": 1.42, "Ru1–C16": 2.25, "C14–C16": 1.42, "Ru1–C18": 2.21, "C16–C18": 1.42, "Ru1–C20": 2.24, "C18–C20": 1.42, "Ru1–C22": 2.21, "C12–C22": 1.42, "C20–C22": 1.42}, "bader_charge_e": -0.0, "bader_charges_e": {"Ru1": 0.67, "C2": -0.15, "C5": -0.07, "C6": -0.15, "C9": -0.15, "C12": -0.09, "C14": -0.07, "C16": -0.09, "C18": -0.07, "C20": -0.09, "C22": -0.07}, "work_function_eV": {"the_layer_alone": 4.09, "with_it": 3.87}, "wavenumbers_cm-1": "22 32 38 42 45 64 79 146 160 304 337 338 369 375 399 409 409 436 441 602 603 617 726 753 761 765 767 816 818 857 861 885 912 914 926 937 964 969 993 994 996 1010 1015 1125 1126 1129 1312 1332 1334 1377 1419 1420 1442 1447 1452 1480 1481 3017 3031 3033 3090 3094 3095 3102 3111 3114 3114 3116 3118", "to_the_nearest_spectators_Å": ["H8–H(l) 2.24", "H4–H(l) 2.30", "H8–H(l) 2.33"], "structure_Å": "Ru1 0.00 0.00 6.04; C2 -1.56 -1.38 5.35; H3 -2.19 -1.79 6.14; H4 -2.09 -1.05 4.45; C5 -0.21 -1.86 5.22; C6 0.59 -1.14 4.26; H7 1.66 -1.35 4.22; H8 0.13 -0.81 3.33; C9 0.45 -2.11 6.47; H10 -0.12 -2.53 7.30; H11 1.52 -2.35 6.46; C12 -0.45 2.16 5.61; H13 -0.93 2.58 4.72; C14 0.96 1.95 5.63; H15 1.56 2.21 4.76; C16 1.60 1.39 6.77; H17 2.67 1.23 6.78; C18 0.79 0.95 7.86; H19 1.26 0.44 8.70; C20 -0.62 1.15 7.86; H21 -1.22 0.80 8.69; C22 -1.23 1.71 6.70; H23 -2.31 1.78 6.65; H(l) 0.70 1.14 2.41; H(l) -2.31 0.10 2.48; H(l) -1.48 -2.13 2.27"}, "notes": ["Ru(C6H6)(tmm)* is bound differently on the clean face (C to 1 Ru (×3)), so the two faces' values are of unlike states."], "run_times": ["a search for a fragment's layers with the learned potential PET-MAD (180 atoms): 4,801 s on 16 vCPUs (Intel Xeon).", "anneals by molecular dynamics, and relaxations with a learned potential, and not DFT (150 atoms): 109 s on one shared H100.", "relaxations with a learned potential, and not DFT, 2 runs (150 to 173 atoms): 2 to 3 s each on one shared H100.", "rev-vdW-DF2 relaxation of a slab in our DFT code, 7 runs (150 to 173 atoms): 424 to 1,376 s each on 16 vCPUs (AMD EPYC, Intel Xeon).", "rev-vdW-DF2 single point on a slab in our DFT code, with a search for lower electronic states, 3 runs (150 atoms): 98 to 1,345 s each on 16 vCPUs (AMD EPYC).", "a search for a fragment's poses with the learned potential PET-MAD (123 atoms): 1,322 s on 16 vCPUs (AMD EPYC).", "a search for a fragment's poses among spectators with the learned potential PET-MAD (173 atoms): 988 s on 16 vCPUs (AMD EPYC).", "r²SCAN+rVV10 single point on a slab in our DFT code, with a search for lower electronic states, 2 runs (150 to 173 atoms): 1,213 to 1,458 s each on 16 vCPUs (Intel Xeon).", "optB88-vdW single point on a slab in our DFT code, with a search for lower electronic states, 2 runs (150 to 173 atoms): 156 to 214 s each on 16 vCPUs (AMD EPYC, Intel Xeon).", "RPBE single point on a slab in our DFT code, with a search for lower electronic states, 2 runs (150 to 173 atoms): 133 to 152 s each on 16 vCPUs (AMD EPYC, Intel Xeon).", "a run of our DFT code that needed more memory (173 atoms): 457 s on 16 vCPUs (AMD EPYC).", "rev-vdW-DF2 single point on a slab in our DFT code, with a search for lower electronic states (173 atoms): 583 s on 32 vCPUs (AMD EPYC).", "rev-vdW-DF2 force constants of an adsorbate by finite differences in our DFT code, 4 runs (173 atoms): 1,437 to 3,230 s each on 16 vCPUs (AMD EPYC, Intel Xeon)."]}